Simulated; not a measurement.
{"formula": "Na4Y3NpSe8", "space_group": "R-3m", "property": "magnetic ground state among collinear orders", "method": {"name": "r²SCAN+rVV10", "program": "dft", "known_error": "On compounds of Ce, Yb and the actinides in our tests, it told rightly whether a magnet has a net moment or is an antiferromagnet in 29 of 41, and gave moments to 30 of 43 that have no magnetic order."}, "notes": ["The moments are spins alone, and a site's is that within a sphere whose radius is about 0.4 of its atom's shortest bond.", "The values with spin–orbit coupling rest on a further run, with no atom moved and the spins started along c. All the others leave it out. A small change in an actinide's spin doesn't show that the coupling matters little.", "A partly filled 5f shell has several states in r²SCAN, and a calculation can end in one that is up to 0.1 eV per atom above the lowest, with another gap and another ranking of the magnetic orders.", "The moments on neptunium are the spins alone, without the orbital moment, which opposes the spin and is usually as large or larger. The real moments on neptunium, and their order, may be quite different, or they may vanish.", "r²SCAN puts the filled 5f levels of neptunium too high and the empty ones too low, so the real gap may be much wider than r²SCAN's.", "With spin–orbit coupling a gap in r²SCAN+rVV10 is usually too narrow, so it needn't be nearer the real one than the gap without."], "caution": "Some of these results are doubtful; see the notes after them.", "structure": {"cell": {"a": 8.295, "c": 20.569}, "sites": [["Na", "3a", 0, 0, 0], ["Na", "9e", 0.5, 0, 0], ["Y", "9d", 0.5, 0, 0.5], ["Np", "3b", 0, 0, 0.5], ["Se", "6c", 0, 0, 0.2443], ["Se", "18h", 0.1636, 0.8364, 0.0884]], "relaxed_in": "r²SCAN+rVV10", "starting_structure": "a calculated one from the Alexandria database"}, "values": {"magnetic_order": "antiferromagnetic", "kind_of_order_is_decided_in_this_method": true, "net_moment_μB_per_formula_unit": 0.0, "site_moments_μB": {"Np": [3.69, -3.69]}, "with_spin_orbit": {"sizes_of_spin_moments_μB": {"Np": 3.54}}, "without_it_on_the_same_k_points": {"sizes_of_spin_moments_μB": {"Np": 3.69}}, "list_of_orders": [{"order": "the ground state's order (spins opposed in 2/3 of the Np–Np pairs at 8.30 Å and 2/3 at 8.36 Å)", "energy_meV_per_magnetic_atom": -1.1}, {"order": "spins opposed in 2/3 of the Np–Np pairs at 8.30 Å and 1/3 at 8.36 Å", "energy_meV_per_magnetic_atom": -1.0}, {"order": "spins opposed in none of the Np–Np pairs at 8.30 Å and all at 8.36 Å", "energy_meV_per_magnetic_atom": -0.2}, {"order": "parallel spins", "energy_meV_per_magnetic_atom": 0}]}, "ground_state": {"method": "r²SCAN+rVV10", "program": "dft", "energy_above_hull_meV_per_atom": 3}, "notes_on_the_results": {"notes": ["By their coarse meshes of k-points, the list's energies can be several meV off.", "Spins are opposed in 2/3 of the Np–Np pairs at 8.30 Å and in 2/3 at 8.36 Å. The spins form alternating (012) layers, 5.9 Å apart. With its spins parallel, the net moment is 4.00 μB per formula unit, which counts the spin outside the spheres too. The spins lie 8.3 Å or more apart and hardly couple, so they would be paramagnetic at all but the lowest temperatures.", "This is the lowest state found from four collinear starts. The list's distances and energies, per Np, are from rougher runs with fewer k-points, on the structure relaxed from parallel spins. With the full k-points, and relaxed only where that promised a gain, this state lies 0.7 meV per Np below parallel spins. Relaxing this order promised next to no gain, so its structure is the one to which the parallel start relaxed.", "The ground state's band edges weren't searched for again with spin–orbit coupling, so its gap with that may be too wide."]}}